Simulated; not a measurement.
{"formula": "Cd2ZnTe2Se", "space_group": "Cmc2_1", "property": "point defect", "of": {"defect": "In on Cd's site"}, "method": {"name": "DD-RSH-CAM supercell at one k-point, with the atoms held where r²SCAN+rVV10 left them after a search in PBEsol, and corrected for its size", "program": "VASP 6.6.1, with our DFT code for the band gap and the permittivities, and pydefect 0.10.1 for the correction", "known_error": "Seventeen donors' levels were 0.19 eV from measured ones on average, but the six deeper than 0.1 eV were 0.4 off and the worst 1.7."}, "notes": ["Charges from +1 to −1 were calculated, in a supercell of 48 atoms whose images lie 10.4 Å apart. There, at one mean-value k-point, away from Γ, VASP relaxed twelve defect structures with PBEsol, and then, with r²SCAN+rVV10, the best at each charge that the defect held. A relaxation stops, often at its first step in the second functional, once it is predicted to gain under 4 meV more in the first or 8 meV in the second, and that gain is counted. One that runs out of steps may have up to 50 meV left. The size correction (after Kumagai and Oba) uses a static permittivity of 10.0 to 10.5 by axis.", "VASP then ran DD-RSH-CAM on four of the defect's structures and on the perfect cell, with the atoms held. Those are the states that were stable in r²SCAN or might become so, and the hybrid hasn't tested any other charge. The valence-band top is the perfect cell's highest level, moved by r²SCAN's step from its k-point to the true top, and the gap of 2.2 eV is DD-RSH-CAM's by our DFT code. These values leave out spin–orbit coupling, which narrows the ground state's gap by 0.20 eV. DD-RSH-CAM's share of exact exchange falls from 100% at short range to 14% at long range, which is the inverse of the crystal's electronic permittivity, and is half way between at 0.4 Å.", "The remaining notes are on the crystal's structure and ground state.", "The gap in r²SCAN+rVV10 is typically 20 to 30% too narrow, by our tests.", "With spin–orbit coupling a gap in r²SCAN+rVV10 is usually too narrow, so it needn't be nearer the real one than the gap without."], "caution": "Some of these results are doubtful; see the notes after them.", "values": {"host_band_gap_eV": 2.2, "stable_charges": [1, 0, -1], "further_charges_may_be_stable": true, "transition_levels": [{"charges": "+1/0", "above_valence_band_eV": 2.15, "below_conduction_band_eV": 0.05}, {"charges": "0/-1", "above_valence_band_eV": 2.18, "below_conduction_band_eV": 0.02}]}, "structure": {"cell": {"a": 13.283, "b": 7.594, "c": 7.158}, "sites": [["Cd", "8b", 0.1564, 0.1779, 0], ["Zn", "4a", 0, 0.3558, 0.4768], ["Te", "8b", 0.1562, 0.1794, 0.6063], ["Se", "4a", 0, 0.3562, 0.1321]], "relaxed_in": "r²SCAN+rVV10", "starting_structure": "a calculated one from the Alexandria database"}, "ground_state": {"method": "r²SCAN+rVV10", "program": "our DFT code", "energy_above_hull_meV_per_atom": 30, "magnetic_order": "none"}, "notes_on_the_results": {"notes": ["As the Fermi level rises through the gap, the defect's charge goes from +1 to 0, then −1. (+1/0) lies 2.15 eV above the valence-band top and 0.05 eV below the conduction-band bottom. (0/−1) lies 2.18 eV above the valence-band top and 0.02 eV below the conduction-band bottom.", "Counting from the valence-band top, the study from r²SCAN+rVV10's energies, in HSE06's gap of 1.7 eV, has (+1/0) at 1.63 eV. That puts (+1/0) 0.12 eV below HSE06's conduction-band bottom. That study's energy at a charge of 0 isn't plain r²SCAN's, whose self-interaction tends to spread a carrier. The trapped electron's energy is taken from its orbital, as calculated in the same structure without that carrier. Not all of that study's levels are settled.", "At a charge of +1, it has 1 Se at 2.63 Å and 3 Te at 2.78 Å, where Cd had 1 Se at 2.65 Å and 3 Te at 2.82 Å. At a charge of 0, with one unpaired electron and 51% of the atoms' spin on one In and one Te, it has 1 Se at 2.76 Å and 3 Te at 2.93 to 2.96 Å, where Cd had 1 Se at 2.65 Å and 3 Te at 2.82 Å. At a charge of −1, it has 2 Se at 2.91 to 3.38 Å, 4 Te at 2.92 to 3.65 Å, 1 Zn at 2.99 Å and 1 Cd at 3.31 Å, where Cd had 1 Se at 2.65 Å and 3 Te at 2.82 Å (of which 1 Te is now 4.39 Å away), and lies 2.0 Å off the site.", "At a charge of −1 it has moved so far that it is really an interstitial beside a vacancy. Only the nearest neighbours are listed, so longer bonds may be left out.", "No starting structure put a second electron into the first one's distortion, so a state with two may lie lower than any here, which would deepen its level or add one.", "The charge 0 is stable by only 0.02 eV, which is within this method's error, so it may not be stable at all. The level (0/−1) lies so near the conduction-band bottom that the charge −1 may not be stable."]}, "run_times": {"this_property": ["Our DFT code, r²SCAN DFPT permittivity and Born charges with their ground state (12 atoms, 72 k-points, 6×6×6 k-mesh for the density and further k-points of its own for the field's response): 8.9 min on 4 vCPUs (Intel Xeon 6975P-C).", "Our DFT code, RPA@r²SCAN dielectric matrix at one q-point with its ground state (12 atoms, 2 k-points, 1,506 empty bands, 150 eV screening cutoff): 56 s on 16 vCPUs (AMD EPYC).", "Our DFT code, DD-RSH-CAM single point (12 atoms, 48 k-points): 4.2 min on 16 vCPUs (AMD EPYC).", "Our DFT code, r²SCAN single point, 2 runs (12 atoms): 11 s (36 k-points) and 20 s (120 k-points) on 4 vCPUs (AMD EPYC 9R45).", "Our DFT code, r²SCAN single point with band energies, 3 runs (12 atoms): from 31 s (64 k-points, bands at 4 k-points) to 43 s (36 k-points, bands at 51 k-points) on 4 vCPUs (Intel Xeon), summing to 1.9 min.", "Our DFT code, HSE06 single point (12 atoms, 48 k-points): 3.2 min on 16 vCPUs (AMD EPYC).", "Our DFT code, r²SCAN DFPT Γ-point phonons, permittivity and Born charges with their ground state (12 atoms, 72 k-points, 6×6×6 k-mesh for the density and further k-points of its own for the field's response): 3.8 min on 16 vCPUs (Intel Xeon).", "pydefect, finite-size charge corrections, 19 runs: 2 to 5 s each on 4 vCPUs, summing to 46 s.", "Its runs, timed or not, include those on the perfect crystal, and the semilocal search for the defect's structures."]}}